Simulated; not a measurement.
{"formula": "C16H13NO3S", "space_group": "P-1", "property": "orbital make-up of the electronic states", "method": {"name": "r²SCAN+rVV10, with Löwdin's projections of the states", "program": "our DFT code", "known_error": "In our tests on 61 crystals, our DFT code and VASP agreed within 0.05 eV on a centre and 1 point on a share nine times in ten, but another choice of orbitals often changes a share by 10 to 60% of itself, and typically moves a centre by 0.1 eV, or by 0.3 for an early metal's d and 0.7 for a metal's p."}, "notes": ["Our DFT code projects the states on free atoms' orbitals, made orthogonal by Löwdin's method, and our own script averages over energy, so counts and shares are approximate.", "A shell's centre is the mean energy of the middle 80% of its filled states, over all its element's atoms, and its marks are the means around their 10% and 90% points. Its count includes its share of the bonds, so a formally empty shell has one too.", "Energies are from the valence-band top, and states are counted down to −12 eV. A shell may have gaps between its marks, so its centre is a mean and needn't be a level. Weight in a distant band can pull a mark far out, and the centre too.", "The shares of the highest filled and the lowest empty state are means over any states that are degenerate with them. Those within 0.3 eV can differ, since a flatter band nearby can outweigh that state.", "The rest of the states lies in shells that aren't named, such as most elements' outer s, or in no orbital, as between the atoms.", "The remaining notes are on the crystal's structure and ground state.", "In a crystal of molecules, the gap in r²SCAN+rVV10 was typically 35 to 45% narrower than by G₀W₀ in our tests."], "caution": "Some of these results are doubtful; see the notes after them.", "structure": {"cell": {"a": 8.799, "b": 9.172, "c": 9.241, "alpha": 67.02, "beta": 78.45, "gamma": 73.86}, "sites": [["C", "2i", 0.0433, 0.4392, 0.2014], ["C", "2i", 0.0445, 0.6692, 0.2837], ["C", "2i", 0.1038, 0.2834, 0.1999], ["C", "2i", 0.1179, 0.5049, 0.2739], ["C", "2i", 0.187, 0.9676, 0.6604], ["C", "2i", 0.2179, 0.9197, 0.8181], ["C", "2i", 0.2236, 0.8552, 0.5882], ["C", "2i", 0.2418, 0.1919, 0.2721], ["C", "2i", 0.2601, 0.4135, 0.3387], ["C", "2i", 0.2786, 0.7596, 0.9021], ["C", "2i", 0.288, 0.6887, 0.669], ["C", "2i", 0.3118, 0.6414, 0.831], ["C", "2i", 0.3223, 0.2561, 0.34], ["C", "2i", 0.367, 0.4743, 0.914], ["C", "2i", 0.3733, 0.4271, 0.6761], ["C", "2i", 0.3977, 0.3666, 0.8371], ["H", "2i", 0.0444, 0.7643, 0.1665], ["H", "2i", 0.0648, 0.4889, 0.853], ["H", "2i", 0.0795, 0.3255, 0.6655], ["H", "2i", 0.0448, 0.232, 0.1452], ["H", "2i", 0.1084, 0.6965, 0.3562], ["H", "2i", 0.1332, 0.0923, 0.5957], ["H", "2i", 0.1933, 1.0096, 0.8733], ["H", "2i", 0.3013, 0.7223, 0.0239], ["H", "2i", 0.32, 0.4672, 0.3902], ["H", "2i", 0.3832, 0.4338, 0.038], ["H", "2i", 0.4001, 0.3422, 0.6145], ["H", "2i", 0.4297, 0.1829, 0.3949], ["H", "2i", 0.44, 0.2373, 0.8966], ["O", "2i", 0.1873, 0.9, 0.4343], ["O", "2i", 0.2657, 0.9676, 0.1561], ["O", "2i", 0.4652, 0.9277, 0.3335], ["N", "2i", 0.3198, 0.5814, 0.5936], ["S", "2i", 0.3066, 0.9884, 0.288]], "relaxed_in": "r²SCAN+rVV10", "starting_structure": "a measured one from the Crystallography Open Database"}, "values": {"filled_shells": {"C 2p": {"electrons_per_atom": 2.8, "centre_eV": -4.57, "lower_mark_eV": -9.3, "upper_mark_eV": -0.8}, "H 1s": {"electrons_per_atom": 0.7, "centre_eV": -5.4, "lower_mark_eV": -9.8, "upper_mark_eV": -2.8}, "O 2p": {"electrons_per_atom": 4.7, "centre_eV": -3.96, "lower_mark_eV": -8.0, "upper_mark_eV": -2.1}, "N 2p": {"electrons_per_atom": 3.6, "centre_eV": -3.13, "lower_mark_eV": -9.0, "upper_mark_eV": -0.4}, "S 3p": {"electrons_per_atom": 1.5, "centre_eV": -7.28, "lower_mark_eV": -10.4, "upper_mark_eV": -3.8}}, "shares_within_0.3_eV_of_the_valence_band_top_percent": {"C 2p": 81, "N 2p": 11, "O 2p": 6, "the rest": 2}, "shares_within_0.3_eV_of_the_conduction_band_bottom_percent": {"C 2p": 78, "N 2p": 15, "O 2p": 1, "S 3p": 1, "the rest": 4}, "shares_of_the_highest_filled_state_percent": {"C 2p": 82, "N 2p": 10, "O 2p": 6, "the rest": 2}, "shares_of_the_lowest_empty_state_percent": {"C 2p": 77, "N 2p": 17, "O 2p": 1, "the rest": 4}}, "ground_state": {"method": "r²SCAN+rVV10", "program": "our DFT code", "energy_above_hull_meV_per_atom": 230, "magnetic_order": "none"}, "notes_on_the_results": {"notes": ["What a shell has below the lowest energy that is counted, as in the 2s bands of N, O and F, is left out, so its count can be short. That limit may run through a band here, so the marks and centres of S 3p may depend on it."]}, "run_times": {"this_property": ["Our DFT code, r²SCAN+rVV10 single point with density of states (68 atoms, 3×3×3 k-mesh, 7×7×7 k-mesh for the density of states): 4.4 min on 16 vCPUs (Intel Xeon)."]}}